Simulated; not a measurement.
{"formula": "C20H22B2N2O14", "space_group": "P-1", "property": "Bader charges", "method": {"name": "r²SCAN+rVV10, with Bader's analysis of the density", "program": "our DFT code", "known_error": "In our tests on over 100 crystals, our DFT code's and VASP's mean charges of an element differed by 0.01 e in the median, and by about 0.3 e at most, in perchlorates, where our DFT code's match a calculation with all the electrons."}, "notes": ["Sites are numbered by element in the order of the structure's list, and are given only where an element's atoms differ by 0.05 e or more.", "A Bader charge is not an oxidation state: in a salt it's usually smaller, and in an alloy it also counts how the atoms share the space.", "Our own script averages the atoms' charges, and gives any maximum of the density on a bond between two like atoms of a non-metal or metalloid to those atoms.", "The remaining notes are on the crystal's structure and ground state.", "In a crystal of molecules, the gap in r²SCAN+rVV10 was typically 35 to 45% narrower than by G₀W₀ in our tests."], "values": {"mean_charges_e": {"C": 0.38, "H": 0.41, "B": 2.32, "O": -1.31, "N": -1.38}, "charges_of_unlike_sites_e": {"C1": 0.48, "C2": -0.02, "C3": 0.0, "C4": 0.47, "C5": -0.04, "C6": -0.04, "C7": 0.0, "C8": -0.56, "C9": 1.72, "C10": 1.74, "H1": 0.16, "H2": 0.15, "H3": 0.14, "H4": 0.12, "H5": 0.57, "H6": 0.13, "H7": 0.66, "H8": 0.62, "H9": 0.64, "H10": 0.63, "H11": 0.64, "O1": -1.25, "O2": -1.24, "O3": -1.45, "O4": -1.26, "O5": -1.27, "O6": -1.23, "O7": -1.46}, "mean_basin_volumes_Å3": {"C": 8.9, "H": 3.4, "B": 1.9, "O": 17.1, "N": 12.9}}, "structure": {"cell": {"a": 3.545, "b": 10.158, "c": 15.127, "alpha": 103.14, "beta": 90.65, "gamma": 99.06}, "sites": [["C", "2i", 0.0014, 0.0345, 0.3202], ["C", "2i", 0.0167, 0.6304, 0.0495], ["C", "2i", 0.0527, 0.3071, 0.4037], ["C", "2i", 0.0913, 0.7435, 0.6845], ["C", "2i", 0.1126, 0.399, 0.0414], ["C", "2i", 0.129, 0.5352, 0.0933], ["C", "2i", 0.1494, 0.0807, 0.4087], ["C", "2i", 0.1756, 0.2188, 0.4526], ["C", "2i", 0.2245, 0.2762, 0.0702], ["C", "2i", 0.2551, 0.5945, 0.1929], ["H", "2i", 0.0281, 0.0712, 0.7177], ["H", "2i", 0.0324, 0.7345, 0.089], ["H", "2i", 0.0672, 0.4152, 0.4339], ["H", "2i", 0.1922, 0.6813, 0.7258], ["H", "2i", 0.2455, 0.9173, 0.79], ["H", "2i", 0.2445, 0.0076, 0.4423], ["H", "2i", 0.3875, 0.3969, 0.191], ["H", "2i", 0.3742, 0.0517, 0.0875], ["H", "2i", 0.4098, 0.4366, 0.6556], ["H", "2i", 0.3865, 0.065, 0.9213], ["H", "2i", 0.4073, 0.7677, 0.3404], ["B", "2i", 0.3334, 0.2765, 0.5547], ["O", "2i", 0.1729, 0.163, 0.0169], ["O", "2i", 0.228, 0.7147, 0.2278], ["O", "2i", 0.2974, 0.4079, 0.5932], ["O", "2i", 0.3792, 0.2911, 0.1505], ["O", "2i", 0.3884, 0.5167, 0.2375], ["O", "2i", 0.4901, -0.0021, 0.1229], ["O", "2i", 0.4962, 0.1923, 0.596], ["N", "2i", 0.1146, 0.8771, 0.7237]], "relaxed_in": "r²SCAN+rVV10", "starting_structure": "a measured one from the Crystallography Open Database"}, "ground_state": {"method": "r²SCAN+rVV10", "program": "our DFT code", "energy_above_hull_meV_per_atom": 185, "magnetic_order": "none"}, "notes_on_the_results": {"notes": ["The remaining notes are on the crystal's structure and ground state.", "Its volume ends 5% smaller than in the measured structure from which it began. The calculation leaves out thermal and zero-point expansion."]}, "run_times": {"this_property": ["Our DFT code, r²SCAN+rVV10 single point with Bader charges (60 atoms, 84 k-points): 32 s on 16 vCPUs (AMD EPYC)."]}}